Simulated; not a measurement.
{"formula": "Cs2RbNpO5", "space_group": "Immm", "property": "Bader charges", "method": {"name": "r²SCAN, with Bader's analysis of the density", "program": "our DFT code", "known_error": "In our tests on over 100 crystals, our DFT code's and VASP's mean charges of an element differed by 0.01 e in the median, and by about 0.3 e at most, in perchlorates, where our DFT code's match a calculation with all the electrons."}, "notes": ["Sites are numbered by element in the order of the structure's list, and are given only where an element's atoms differ by 0.05 e or more.", "A Bader charge is not an oxidation state: in a salt it's usually smaller, and in an alloy it also counts how the atoms share the space.", "Our own script averages the atoms' charges, and gives any maximum of the density on a bond between two like atoms of a non-metal or metalloid to those atoms.", "The values leave out spin–orbit coupling.", "The remaining notes are on the crystal's structure and ground state.", "Where empty 5f levels set the gap, that in r²SCAN can be far narrower than a hybrid functional's, and we haven't tested it against measurement.", "With spin–orbit coupling a gap in r²SCAN is usually too narrow, so it needn't be nearer the real one than the gap without."], "values": {"mean_charges_e": {"Cs": 0.85, "Rb": 0.88, "Np": 2.89, "O": -1.09}, "charges_of_unlike_sites_e": {"O1": -1.16, "O2": -1.08}, "mean_basin_volumes_Å3": {"Cs": 34.8, "Rb": 27.8, "Np": 13.1, "O": 16.4}}, "structure": {"cell": {"a": 4.362, "b": 6.491, "c": 13.701}, "sites": [["Cs", "4i", 0, 0, 0.2743], ["Rb", "2b", 0, 0.5, 0.5], ["Np", "2d", 0.5, 0, 0.5], ["O", "2c", 0.5, 0.5, 0], ["O", "8l", 0, 0.289, 0.1012]], "relaxed_in": "r²SCAN", "starting_structure": "a calculated one from the Alexandria database"}, "ground_state": {"method": "r²SCAN", "program": "our DFT code", "energy_above_hull_meV_per_atom": 5, "magnetic_order": "none"}, "run_times": {"this_property": ["Our DFT code, r²SCAN single point with Bader charges (9 atoms, 192 k-points): 22 s on 4 vCPUs (Intel Xeon)."]}}